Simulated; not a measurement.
{"material": "amorphous Si₈₅Y₁₅ oxynitride with 63% N", "family": "silicate glasses and oxynitrides", "design": {"base": "Si", "second": "Y", "second_percent": 15, "third": null, "third_percent": 0, "fourth": null, "fourth_percent": 0, "nitrogen": 63}, "nominal_atomic_percent": {"N": 37.43, "O": 21.98, "Si": 34.5, "Y": 6.09}, "method": "The learned potential PET-MAD-S 1.6 cooled 6 melts of about 101 atoms (starting temperature 3700 to 4300 K) at 81 to 95 K/ps, with its pressure corrected to DFT's, to 45% of their starting temperature, and then to 300 K in a few ps. r²SCAN+rVV10 then relaxed each glass's atoms and volume at 0 K. Springs kept the hot anions from pairing. So fast a quench leaves more disorder than a real glass has, and the composition may really crystallise or unmix. VASP then calculated the cells in r²SCAN+rVV10 at one k-point, without spin. A cell counts as relaxed if no force is over 0.15 eV/Å. A learned potential proposes how the ions follow a strain or a field, and directions in which it slides are pinned. That can leave one cell's modulus a fifth too high. The moduli are Voigt's averages, an upper bound. Neighbours are counted within 1.32 times the cation's usual distance to its three nearest anions, and their means are over the cations. The mean bond length averages each kind of bond's median. The formation energy is from the elements' crystals and molecules, whose runs had their own cutoff and k-meshes, with no correction. The electrons' responses are plain r²SCAN's. The spectrum is of independent electrons on a finer mesh, with the empty bands raised by HSE06's shift. Tauc's line is fitted where α is 30,000 to 200,000 per cm, and no gap is given where it ends well below the cells' lowest transitions. The index is at 633 nm, from ε∞ in a finite field, with that spectrum's dispersion.", "check_against_measurements": {"summary": "Against measurements on dense films and bulk glasses of oxides and oxynitrides, this method's mean error, and its root-mean-square error in a change, were: density 1% low and 5% (45 cases); Young's modulus 18% low and 21% (29 cases); index 1% high and 3% (34 cases); dielectric constant κ 3% low and 37% (76 cases); Tauc gap 13% low and 23% (31 cases, and 1 with no value). Over amorphous materials of all sorts, they were 1% high and 2% for 50 bond lengths, and 1% high and 13% for 53 coordination numbers. No formation energy or thermal conductivity was compared.", "properties": {"density": {"bar": "met", "least_change_taken_as_resolved": "12%"}, "Young's modulus": {"bar": "missed, with an error in a change of 21% (23% among films), against a bar of 11% and 64% for predicting no change", "least_change_taken_as_resolved": "26%"}, "refractive index": {"bar": "missed, with an error in a change of 4.1% among films, against a bar of 3.5% and 19% for predicting no change", "least_change_taken_as_resolved": "7%"}, "dielectric constant κ": {"bar": "missed, with an error in a change of 37% (45% among films), against a bar of 15% and 90% for predicting no change", "least_change_taken_as_resolved": "45%"}, "Tauc gap": {"bar": "missed, with an error in a change of 23%, against a bar of 9% and 39% for predicting no change", "least_change_taken_as_resolved": "26%"}, "mean bond length": {"bar": "missed, with an error in a change of 2.7% among films, against a bar of 2% and 22% for predicting no change", "least_change_taken_as_resolved": "4%"}, "mean coordination number": {"bar": "missed, with an error in a change of 13% (15% among films), against a bar of 10% and 69% for predicting no change", "least_change_taken_as_resolved": "17%"}}}, "density_g_per_cm3": {"mean": 3.253, "standard_error": 0.037, "cells": 6}, "youngs_modulus_gpa": {"mean": 171.013, "standard_error": 5.627, "cells": 6}, "refractive_index": {"mean": 1.904, "standard_error": 0.012, "cells": 4}, "static_dielectric_constant": {"mean": 9.039, "standard_error": 0.73, "cells": 4}, "tauc_gap_ev": {"mean": 4.601, "standard_error": 0.11, "cells": 4}, "mean_coordination": {"mean": 4.325, "standard_error": 0.037, "cells": 6}, "mean_bond_length_angstrom": {"mean": 1.852, "standard_error": 0.009, "cells": 6}, "formation_energy_ev_per_atom": {"mean": -1.855, "standard_error": 0.015, "cells": 6}, "reuss_lower_bound_on_youngs_modulus_gpa": 164.598, "neighbours": {"N": {"Si": {"number": 2.626, "median_distance_angstrom": 1.729}, "Y": {"number": 0.612, "median_distance_angstrom": 2.417}}, "O": {"Si": {"number": 1.805, "median_distance_angstrom": 1.647}, "Y": {"number": 0.669, "median_distance_angstrom": 2.349}}, "Si": {"N": {"number": 2.852, "median_distance_angstrom": 1.729}, "O": {"number": 1.148, "median_distance_angstrom": 1.647}}, "Y": {"N": {"number": 3.757, "median_distance_angstrom": 2.417}, "O": {"number": 2.405, "median_distance_angstrom": 2.349}}}, "spectrum": {"note": "Near and below the gap it includes the defect states that so fast a quench leaves.", "photon_energy_ev": [3.6, 4.1, 4.6, 5.1, 5.6, 6.1, 6.6, 7.1, 7.6], "epsilon_2": [0.002, 0.014, 0.058, 0.159, 0.439, 0.755, 1.255, 1.946, 2.398]}, "notes_on_the_results": {"remarks": ["HSE06's highest filled and lowest empty levels at Γ, which may be a defect's, lie 3.94, 4.55, 4.07, 3.60 eV apart in the cells. It puts the six levels on each side of the gap 0.97 eV further apart, on average, than r²SCAN does.", "Tauc's line is fitted to the cells' mean r²SCAN spectrum of independent electrons, raised by that much, where α is 30,000 to 200,000 cm⁻¹. α first reaches 10,000 cm⁻¹ at 4.75 eV and 100,000 cm⁻¹ at 6.10 eV.", "The cells' own indices are 1.880, 1.929, 1.918, 1.887, and those cells' mean density is 3.238 g/cm³."]}, "run_times": ["melt and quench on the learned potential PET-MAD-S 1.6 (with VASP's single points, to correct its pressure), 6 runs (101 atoms): 4,649 to 5,017 s each on 4 vCPUs (Intel Xeon).", "r²SCAN+rVV10 relaxation in VASP, 6 runs (101 atoms): 337 to 1,490 s each on 16 vCPUs (AMD EPYC, Intel Xeon).", "r²SCAN response to a field in VASP, 4 runs (101 atoms): 1,224 to 1,727 s each on 16 vCPUs (AMD EPYC).", "r²SCAN+rVV10 force constants in VASP, 4 runs (101 atoms): 470 to 532 s each on 16 vCPUs (AMD EPYC).", "r²SCAN+rVV10 elastic constants in VASP, 6 runs (101 atoms): 651 to 1,500 s each on 16 vCPUs (AMD EPYC, Intel Xeon).", "HSE06 levels in VASP, 4 runs (101 atoms): 130 to 212 s each on 16 vCPUs (AMD EPYC, Intel Xeon).", "r²SCAN optical spectrum in VASP, 4 runs (101 atoms): 468 to 763 s each on 16 vCPUs (AMD EPYC)."]}